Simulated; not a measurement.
{"formula": "AgCmS2", "space_group": "P2_1/c", "property": "refractive index and optical absorption", "method": {"name": "r²SCAN by independent particles, moved to HSE06's gap, without excitons, local fields, phonons or spin–orbit coupling", "program": "dft", "known_error": "We have no test on magnets, and in our tests on 54 other crystals with direct gaps over 1.2 eV, it missed the refractive index measured below the gap by 3% on average."}, "notes": ["In a magnet one shift for all transitions is crude, and those within an ion's own shell, which colour many such crystals, are missing. If p, d or f levels of Cm form a band edge, spin–orbit coupling mixes them, which can brighten a weak or forbidden transition, though not one that parity forbids, and can shrink the spread between polarisations. r²SCAN misplaces the f levels of Cm, so the transitions from or to them are unreliable.", "The onsets share the error of HSE06's gap. We have no test on such magnets, and in our tests on four magnetic dioxides of actinides HSE06 missed the measured gap by 0.3 eV on average.", "Coordinates of k are in the reciprocal axes of the conventional cell.", "The remaining notes are on the crystal's structure and ground state.", "Nearly all the compounds of Cm from which the hull is built are copies of like elements' compounds, so a missing competing phase is likelier than usual.", "The gap in r²SCAN is typically 20 to 30% too narrow, by our tests.", "r²SCAN can choose the wrong magnetic order, or give one to a crystal that really has none."], "caution": "The crystal's structure or ground state is in some doubt; see the notes after the results.", "values": {"refractive_index_at_long_wavelengths": 2.81, "electronic_permittivity": 7.89, "refractive_index_at_589_nm": 3.11, "refractive_index_at_589_nm_by_polarisation": {"at 30° from c": 3.03, "along b": 3.12, "at 18° from a": 3.16}, "birefringence_at_long_wavelengths": 0.087, "birefringence_at_589_nm": 0.131, "abbe_number": null, "onset_of_direct_absorption_at_1_per_μm_eV": 2.6, "onset_above_band_gap_eV": 0.48, "onset_of_direct_absorption_at_10_per_μm_eV": 2.79, "direct_absorption_at_589_nm_per_μm": 0, "efficiency_of_an_ideal_solar_cell_0.5_μm_thick_by_direct_absorption_percent": 10.4}, "structure": {"cell": {"a": 6.912, "b": 7.099, "c": 7.115, "beta": 102.06}, "sites": [["Ag", "4e", 0.1828, 0.0767, 0.1364], ["Cm", "4e", 0.2967, 0.5553, 0.1999], ["S", "4e", 0.0708, 0.6612, 0.8355], ["S", "4e", 0.4324, 0.239, 0.9904]], "relaxed_in": "r²SCAN", "starting_structure": "a guess, made by putting other elements into another crystal's structure, with its cell estimated from like compounds, by learned potentials and a fit to DFT's volumes"}, "ground_state": {"method": "r²SCAN", "program": "dft", "energy_above_hull_meV_per_atom": 10, "magnetic_order": "antiferromagnetic"}, "notes_on_the_results": {"notes": ["Every transition is moved up by 0.55 eV, which makes the least direct gap 2.25 eV, as in HSE06. The band gap in HSE06 is 2.13 eV, and without phonons nothing is absorbed between the two.", "The transition across r²SCAN's least direct gap, at a point near k = (0.04, 0, 0.07), is weak: its Kane energy 2|p|²/m is 0.09 eV, as a mean over polarisations. The first transition at that point whose mean Kane energy is 1 eV or more lies 2.05 eV higher.", "Direct absorption that is under 1 per μm, but can still matter in a thick piece, begins at the least direct gap of 2.25 eV.", "Some polarisation reaches 1 per μm at 2.57 eV, and at 2.66 eV all of them do, a spread of 0.08 eV. The first polarisation lies nearly perpendicular to the bc plane and the last along b, 90° apart.", "Up to 9 eV, the mean ε₂, smoothed by 0.1 eV, has peaks of 8.7 at 4.7 eV and 9.2 at 6.3 eV.", "The mean index rises by 0.3789 from 656 to 486 nm, for an Abbe number of 5.6, which doesn't count, since the crystal absorbs at or near those wavelengths.", "Sunlight (AM1.5G) offers 11.9 mA/cm² above the band gap of 2.13 eV, of which a film 500 nm thick on a mirror, with no reflection at its front, absorbs 6.2 by direct transitions. With only the radiative loss of a perfect absorber with that gap, a film's efficiency would be 10.4%.", "The remaining notes are on the crystal's structure and ground state.", "The crystal's relaxation moved far from the starting structure.", "The crystal lies 10 meV per atom above another structure of this formula, one built by analogy with a form of YAgS₂, in space group P4_12_12."]}, "run_times": {"this_property": ["HSE06 single point with band energies (16 atoms, 3×3×3 k-mesh, bands at 10 k-points, spin-polarised): 9.2 min on 16 vCPUs (Intel Xeon).", "r²SCAN single point with independent-particle optics, 2 runs (16 atoms, 126 k-points, spin-polarised): 2.9 min (1 k-point for the optics, 75 empty bands) and 20 min (113 empty bands, k·p interpolation between the k-points) on 16 vCPUs (Intel Xeon).", "Together these used 8.5 vCPU-hours."]}}